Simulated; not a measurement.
{"formula": "K4EuGe2Se6", "space_group": "C2", "property": "band gap", "method": {"name": "HSE06, without phonons or spin–orbit coupling", "program": "our DFT code", "known_error": "In our tests on three rock-salt chalcogenides of divalent europium, HSE06's gap was 1 to 1.5 eV narrower than the measured one, and we have no test on its other compounds."}, "notes": ["With divalent europium this gap depends on the code: VASP's is usually about 0.3 eV narrower than our DFT code's.", "HSE06 with spin–orbit coupling isn't set up here for magnets.", "Coordinates of k are in the reciprocal axes of the conventional cell.", "The remaining notes are on the crystal's structure and ground state.", "r²SCAN can make the volume of a compound of divalent Eu 5% too small.", "r²SCAN puts europium's filled 4f states too high, so the real gap may be much wider than r²SCAN's.", "r²SCAN+rVV10 can choose the wrong magnetic order, or give one to a crystal that really has none."], "caution": "The crystal's structure or ground state is in some doubt; see the notes after the results.", "values": {"band_gap_eV": 2.09, "gap_type": "direct", "valence_top_at": "zone-boundary point k = (0, 0, 0.5)", "conduction_bottom_at": "zone-boundary point k = (0, 0, 0.5)", "least_direct_gap_eV": 2.09, "band_gap_with_spin_orbit_eV": null}, "structure": {"cell": {"a": 7.418, "b": 12.792, "c": 8.556, "beta": 106.7}, "sites": [["K", "2a", 0, 0, 0], ["K", "2a", 0, 0.3081, 0], ["K", "2a", 0, 0.6428, 0], ["K", "2b", 0, 0.1515, 0.5], ["Eu", "2b", 0, 0.482, 0.5], ["Ge", "4c", 0.0486, 0.8184, 0.6485], ["Se", "4c", 0.2129, 0.658, 0.728], ["Se", "4c", 0.2266, 0.8293, 0.2631], ["Se", "4c", 0.2487, 0.9655, 0.7334]], "relaxed_in": "r²SCAN+rVV10", "starting_structure": "a guess, made by putting other elements into another crystal's structure, and relaxing or resizing it with learned potentials"}, "ground_state": {"method": "r²SCAN+rVV10", "program": "our DFT code", "energy_above_hull_meV_per_atom": 0, "band_gap_eV": 0.43, "magnetic_order": "ferromagnetic", "kind_of_order_is_decided_in_this_method": false}, "notes_on_the_results": {"notes": ["Both edges belong to the majority spin.", "The valence bands are as high at Γ, to within 0.01 eV.", "The remaining notes are on the crystal's structure and ground state.", "The magnetic order is undecided, since the lowest states are too close to rank with confidence. The spins lie 7.4 Å or more apart and hardly couple, so they would be paramagnetic at all but the lowest temperatures."]}, "run_times": {"this_property": ["Our DFT code, HSE06 single point with band energies (13 atoms, 3×3×3 k-mesh, bands at 8 k-points, spin-polarised): 67 s on 16 vCPUs (AMD EPYC)."]}}